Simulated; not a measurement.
{"formula": "WRu5Si4", "space_group": "P4/mmm", "property": "orbital make-up of the electronic states", "method": {"name": "r²SCAN, with Löwdin's projections of the states", "program": "our DFT code", "known_error": "In our tests on 61 crystals, our DFT code and VASP agreed within 0.05 eV on a centre and 1 point on a share nine times in ten, but another choice of orbitals often changes a share by 10 to 60% of itself, and typically moves a centre by 0.1 eV, or by 0.3 for an early metal's d and 0.7 for a metal's p."}, "notes": ["Our DFT code projects the states on free atoms' orbitals, made orthogonal by Löwdin's method, and our own script averages over energy, so counts and shares are approximate.", "A shell's centre is the mean energy of the middle 80% of its filled states, over all its element's atoms, and its marks are the means around their 10% and 90% points. Its count includes its share of the bonds, so a formally empty shell has one too.", "Energies are from the Fermi level, and states are counted down to −12 eV, or −17 for W 5d and Si 3p. A shell may have gaps between its marks, so its centre is a mean and needn't be a level. Weight in a distant band can pull a mark far out, and the centre too.", "Densities of states are of both spins, and are converged to about 5%, except beside narrow peaks and in dips. Those at the Fermi level are averaged over about 0.1 eV, so beside a steep edge they take in its tail.", "The rest of the states lies in shells that aren't named, such as most elements' outer s, or in no orbital, as between the atoms. Most metals' empty p shells aren't projected on, so their neighbours' counts and shares take in part of that weight.", "These states are calculated without spin–orbit coupling, which would split W 5d."], "values": {"filled_shells": {"W 5d": {"electrons_per_atom": 4.7, "centre_eV": -2.77, "lower_mark_eV": -5.3, "upper_mark_eV": -0.6}, "Ru 4d": {"electrons_per_atom": 7.5, "centre_eV": -3.28, "lower_mark_eV": -6.7, "upper_mark_eV": -1.1}, "Si 3p": {"electrons_per_atom": 2.5, "centre_eV": -5.33, "lower_mark_eV": -9.0, "upper_mark_eV": -1.9}}, "states_at_the_fermi_level_per_eV_per_atom": 0.25, "mean_states_per_eV_per_atom_in_ranges_from_the_fermi_level": {"−1.5 to 0 eV": 0.56, "−0.3 to 0 eV": 0.29, "0 to 0.3 eV": 0.22, "0 to 1.5 eV": 0.38}, "shares_at_the_fermi_level_percent": {"Ru 4d": 46, "W 5d": 25, "Si 3p": 10, "the rest": 19}, "states_at_the_fermi_level_per_eV_per_atom_of_its_element": {"W 5d": 0.61, "Ru 4d": 0.23, "Si 3p": 0.065}}, "structure": {"cell": {"a": 2.882, "c": 15.391}, "sites": [["W", "1a", 0, 0, 0], ["Ru", "1d", 0.5, 0.5, 0.5], ["Ru", "2h", 0.5, 0.5, 0.1224], ["Ru", "2h", 0.5, 0.5, 0.3111], ["Si", "2g", 0, 0, 0.2109], ["Si", "2g", 0, 0, 0.4041]], "relaxed_in": "r²SCAN", "starting_structure": "a calculated one from the Alexandria database"}, "ground_state": {"method": "r²SCAN", "program": "our DFT code", "energy_above_hull_meV_per_atom": 2, "magnetic_order": "none"}, "notes_on_the_results": {"notes": ["Within 1.5 eV of the Fermi level the density of states, per eV and atom and averaged over about 0.1 eV, is highest (1.14) at +1.45 eV. Within 1.5 eV of the Fermi level it is lowest (0.17) at +0.60 eV."]}, "run_times": {"this_property": ["Our DFT code, r²SCAN single point with density of states (10 atoms, 432 k-points, 2,645-point k-mesh for the density of states): 16 s on 16 vCPUs (AMD EPYC)."]}}